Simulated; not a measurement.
{"formula": "Eu3S4", "space_group": "I-43d", "property": "relaxed structure and ground state", "method": {"name": "PBE", "program": "dft", "in_general": "The crystal is relaxed with density functional theory in a plane-wave PAW code, using PBE, a GGA functional, with spin. DFT starts from a learned potential's guess (PET-MAD or PET-OMat) where that lies near the starting structure, and from the starting structure too where the guess goes far. A few collinear magnetic orders are tried wherever a moment survives, and the relaxation keeps the starting symmetry unless such an order lowers it. All this is at 0 K, for perfectly ordered crystals, without zero-point energy, spin–orbit coupling, a Hubbard U or long-range dispersion forces.", "caveats": ["The ground state's runs didn't search the filling of the open d or f shell, so a state of lower energy, perhaps with a gap, may have been missed."]}, "caution": "Some of these results are doubtful; see the notes after them.", "structure": {"cell": {"a": 8.569}, "sites": [["Eu", "12a", 0.375, 0, 0.25], ["S", "16c", 0.0724, 0.0724, 0.0724]], "relaxed_in": "PBE", "starting_structure": "a measured one from the Crystallography Open Database", "before_relaxation": {"space_group": "I-43d", "cell": {"a": 8.527}, "sites": [["Eu", "12a", 0.375, 0, 0.25], ["S", "16c", 0.0721, 0.0721, 0.0721]]}}, "values": {"volume_Å3_per_atom": 22.48, "density_g_per_cm3": 6.17, "formation_energy_eV_per_atom": -1.949, "band_gap_eV": 0.0, "magnetic_order": "ferromagnetic", "net_spin_moment_μB_per_formula_unit": 19.0, "largest_atomic_spin_moment_μB": 6.44}, "measured": ["Measured at an unlisted temperature: a = 8.527 Å (Palazzi and Jaulmes, Materials Research Bulletin 13, 1153, 1978; COD 1525042). The relaxed volume is 1.5% larger. In the measured cell, the relaxed fractional coordinates put every atom within 0.01 Å of its measured place."], "notes_on_the_results": {"notes": ["Relaxed Eu₃S₄: space group I-43d, 14 atoms in the primitive cell, 22.48 Å³ per atom, 6.17 g/cm³", "Neighbours: Eu has 8 S (4 at 2.87 and 4 at 3.07 Å). S has 6 Eu (3 at 2.87 and 3 at 3.07 Å).", "Formation energy: −1.949 eV per atom, from bcc Eu (space group Im-3m, antiferromagnetic in PBE) and orthorhombic S₈ (space group Fddd).", "Magnetism: ferromagnetic, with a net moment of 19.00 μB per formula unit (μ₀M = 1.407 T). The pairs that S bridges at over 140° are Eu–S–Eu at 5.87 Å (162°). The moments within atomic spheres, whose radii are about 0.4 of each atom's shortest bond and so grow with it, are Eu 6.44, S −0.17 μB.", "This is the lowest state found from 13 collinear starts. On the structure relaxed from parallel spins, rougher runs with fewer k-points give the states these energies in meV per Eu, by the share of Eu–Eu pairs that are opposed: parallel, 0; half at 4.01 Å, half at 4.79 Å and half at 5.87 Å, +54; half at 4.01 Å, all at 4.79 Å and half at 5.87 Å, +55; 2/3 at 4.01 Å, none at 4.79 Å and 2/3 at 5.87 Å, +56. With each relaxed and with the full k-points, the best other state lies 53 meV per Eu higher. The list leaves out further states, from +59 up.", "Band gap (PBE): none, as the valence and conduction bands overlap, by at least 0.11 eV. The density of states at the Fermi level, averaged over about 0.1 eV, is 1.50 per eV per atom. Its spin polarisation is 100%, in favour of the majority spin. It is a half-metal: the minority spin has a gap of 2.84 eV, with the Fermi level 0.50 eV above the gap's lower edge. But PBE puts europium's filled 4f states too high, which often closes a gap, and makes what is said of the two spins unreliable. The electrons here nearly fill whole bands, so the real crystal may well be a semiconductor."], "on_the_method": {"caveats": ["The density of states at the Fermi level, averaged over about 0.1 eV, is 1.50 per eV per atom. Its spin polarisation is 100%, in favour of the majority spin. It is a half-metal: the minority spin has a gap of 2.84 eV, with the Fermi level 0.50 eV above the gap's lower edge. But PBE puts europium's filled 4f states too high, which often closes a gap, and makes what is said of the two spins unreliable."]}}, "run_times": {"this_calculation": ["PBE single point, 16 runs (14 atoms, spin-polarised): from 7 s (3×3×3 k-mesh) to 27 s (32 k-points, light settings) on 4 vCPUs (AMD EPYC), summing to 4.1 min.", "PBE single point, 3 runs (28 atoms, spin-polarised): from 26 s (54 k-points, light settings) to 51 s (128 k-points) on 16 vCPUs (AMD EPYC), summing to 2.1 min.", "PBE relaxation, 2 runs (spin-polarised, 4 steps): 7 s (14 atoms, 5×5×5 k-mesh) and 45 s (28 atoms, 54 k-points) on 16 vCPUs (AMD EPYC).", "PBE single point with band energies, 2 runs (14 atoms, 7×7×7 k-mesh, bands at 47 k-points, spin-polarised): 16 to 30 s each on 16 vCPUs (AMD EPYC).", "PBE single point with band energies (14 atoms, 7×7×7 k-mesh, bands at 2 k-points, spin-polarised): 24 s on 4 vCPUs (AMD EPYC).", "Together these used 77 vCPU-minutes."]}}